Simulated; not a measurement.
{"series": "CH3C(CH3)NCCHN* → CH3C(CH2)NCCHN* + H*, on the clean faces of conductors", "what_changes": "the face", "about": "These values are gathered from the members' own records, and the series may have further members that aren't given here. A pair of members is compared in the methods that have both. The methods disagree on it if two put it in opposite orders, each by more than any stated margin, and it's otherwise too close to tell if one is within that margin. Signs are counted likewise. A percentage is null where the mean size is within the margin. Agreement between methods doesn't show that they're right.", "quantities": [{"quantity": "the reaction's energy, in eV", "methods_and_checks": ["Plane-wave PAW DFT. rev-vdW-DF2 made the structures and vibrations, from starts that learned potentials proposed, and r²SCAN+rVV10, optB88-vdW and RPBE are single points on those structures. optB88-vdW is close kin to rev-vdW-DF2, so their agreement shows little, and RPBE has no dispersion, so it binds large fragments too weakly. A star marks what is adsorbed. Each fragment is alone in its cell on a clean face, where a film that grows is crowded and rough. Energies are electronic, with no zero-point energy unless they say so. Against 9 binding energies of H, O and small molecules on Ru, Rh and Ir, derived from measurements, the mean absolute error was 0.33 eV (29% of the mean size) in rev-vdW-DF2, 0.49 (43%) in r²SCAN+rVV10, 0.33 (29%) in optB88-vdW and 0.29 (25%) in RPBE. In rev-vdW-DF2, all of them were too strong. RPBE's error is mostly that of NH₃ and two alkanes, which it binds too weakly or not at all. In rev-vdW-DF2, 7 differences between them of over 0.2 eV (0.61 on average) were 25% off, and 100% had the right sign. So rev-vdW-DF2 missed our pass mark (0.2 eV and 25%, with differences under 50% off and 85% right in sign). Trends between faces are barely tested. No measured case had a halogen, a precursor or a large ligand, or was on Mo or a compound."], "members": [{"member": "CoAl(110)", "note": "CH3C(CH3)NCCHN* has a moment, but r²SCAN+rVV10 would make the whole slab a magnet. So that method ran without spin, and its energy includes rev-vdW-DF2's change with spin, of -0.00 eV.", "rev-vdW-DF2": -0.21, "r²SCAN+rVV10": -0.38, "optB88-vdW": -0.04, "RPBE": 0.36}, {"member": "CoSi(100)", "rev-vdW-DF2": 0.11, "r²SCAN+rVV10": 0.13, "optB88-vdW": 0.13, "RPBE": 0.29}, {"member": "CoSi₂(110)", "rev-vdW-DF2": 0.33, "r²SCAN+rVV10": 0.14, "optB88-vdW": 0.42, "RPBE": 0.58}], "agreement": {"margin": 0.05, "all methods but RPBE": {"on_each_member's_sign": {"agree": 2, "disagree": 0, "too_close_to_tell": 1}, "on_each_pair's_order": {"agree": 2, "disagree": 0, "too_close_to_tell": 1}}, "all methods": {"on_each_member's_sign": {"agree": 2, "disagree": 1}, "on_each_pair's_order": {"agree": 1, "disagree": 1, "too_close_to_tell": 1}}, "r²SCAN+rVV10 against rev-vdW-DF2": {"on_each_member's_sign": {"agree": 3, "disagree": 0}, "on_each_pair's_order": {"agree": 2, "disagree": 0, "too_close_to_tell": 1}, "mean_difference": -0.113, "mean_absolute_difference_as_percent_of_the_mean_size": 58.5, "mean_absolute_difference_in_changes_between_members_as_percent_of_their_mean_size": 38.9}, "optB88-vdW against rev-vdW-DF2": {"on_each_member's_sign": {"agree": 2, "disagree": 0, "too_close_to_tell": 1}, "on_each_pair's_order": {"agree": 3, "disagree": 0}, "mean_difference": 0.0933, "mean_absolute_difference_as_percent_of_the_mean_size": 43.1, "mean_absolute_difference_in_changes_between_members_as_percent_of_their_mean_size": 27.8}, "RPBE against rev-vdW-DF2": {"on_each_member's_sign": {"agree": 2, "disagree": 1}, "on_each_pair's_order": {"agree": 2, "disagree": 1}, "mean_difference": 0.333, "mean_absolute_difference_as_percent_of_the_mean_size": 153.8, "mean_absolute_difference_in_changes_between_members_as_percent_of_their_mean_size": 72.2}}}, {"quantity": "the barrier, as the rise from the reactants to the highest of them, the top and the products, in eV", "methods_and_checks": ["Plane-wave PAW DFT. rev-vdW-DF2 made the structures and vibrations, from starts that learned potentials proposed, and r²SCAN+rVV10, optB88-vdW and RPBE are single points on those structures. optB88-vdW is close kin to rev-vdW-DF2, so their agreement shows little, and RPBE has no dispersion, so it binds large fragments too weakly. A star marks what is adsorbed. Each fragment is alone in its cell on a clean face, where a film that grows is crowded and rough. Energies are electronic, with no zero-point energy unless they say so. Against 15 barriers of small molecules on Ru, Rh, Ir and NiAl, derived from measurements (three are those of functionals that match molecular beams, one of them RPBE), the mean absolute error was 0.41 eV (46% of the mean size) in rev-vdW-DF2, 0.50 (55%) in r²SCAN+rVV10, 0.35 (39%) in optB88-vdW and 0.16 (18%) in RPBE. On average rev-vdW-DF2 put the 7 from the gas 0.56 eV (77%) too low, the 5 splittings on the surface 0.29 eV (31%) too low and the 3 recombinations 0.28 eV (22%) too high. In rev-vdW-DF2, 29 differences between them of over 0.2 eV (0.87 on average) were 58% off, and 86% had the right sign. So rev-vdW-DF2 missed our pass mark (0.2 eV and 25%, with differences under 50% off and 85% right in sign). RPBE met it. Trends between faces are barely tested. No measured case had a halogen, a precursor or a large ligand, or was on Mo or a silicide."], "members": [{"member": "CoAl(110)", "note": "CH3C(CH3)NCCHN* has a moment, but r²SCAN+rVV10 would make the whole slab a magnet. So that method ran without spin, and its energy includes rev-vdW-DF2's change with spin, of -0.00 eV.", "rev-vdW-DF2": 0.87, "r²SCAN+rVV10": 0.82, "optB88-vdW": 0.94, "RPBE": 1.17}, {"member": "CoSi(100)", "rev-vdW-DF2": 0.58, "r²SCAN+rVV10": 0.58, "optB88-vdW": 0.64, "RPBE": 0.78}, {"member": "CoSi₂(110)", "rev-vdW-DF2": 1.02, "r²SCAN+rVV10": 1.03, "optB88-vdW": 1.04, "RPBE": 1.33}], "agreement": {"margin": 0.05, "all methods but RPBE": {"on_each_member's_sign": {"agree": 3, "disagree": 0}, "on_each_pair's_order": {"agree": 3, "disagree": 0}}, "all methods": {"on_each_member's_sign": {"agree": 3, "disagree": 0}, "on_each_pair's_order": {"agree": 3, "disagree": 0}}, "r²SCAN+rVV10 against rev-vdW-DF2": {"on_each_member's_sign": {"agree": 3, "disagree": 0}, "on_each_pair's_order": {"agree": 3, "disagree": 0}, "mean_difference": -0.0133, "mean_absolute_difference_as_percent_of_the_mean_size": 2.4, "mean_absolute_difference_in_changes_between_members_as_percent_of_their_mean_size": 13.6}, "optB88-vdW against rev-vdW-DF2": {"on_each_member's_sign": {"agree": 3, "disagree": 0}, "on_each_pair's_order": {"agree": 3, "disagree": 0}, "mean_difference": 0.05, "mean_absolute_difference_as_percent_of_the_mean_size": 6.1, "mean_absolute_difference_in_changes_between_members_as_percent_of_their_mean_size": 11.4}, "RPBE against rev-vdW-DF2": {"on_each_member's_sign": {"agree": 3, "disagree": 0}, "on_each_pair's_order": {"agree": 3, "disagree": 0}, "mean_difference": 0.27, "mean_absolute_difference_as_percent_of_the_mean_size": 32.8, "mean_absolute_difference_in_changes_between_members_as_percent_of_their_mean_size": 25.0}}}]}